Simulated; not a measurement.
{"formula": "WOCl4", "space_group": "I4", "property": "electric field gradients and quadrupole couplings", "method": {"name": "r²SCAN+rVV10", "program": "dft", "known_error": "In our tests on 74 crystals, 83 quadrupole couplings of various elements lay typically 10% from the measured ones, and within 25% four times in five, though small ones can be far off."}, "notes": ["The gradients are for atoms at rest. Vzz is the tensor's principal value of largest size. A coupling is the size of eQVzz/h, for the isotope's tabulated quadrupole moment Q (Stone, IAEA, INDC(NDS)-0833, 2021).", "Spin–orbit coupling is left out, which can move the gradients at and beside W. In our tests it moved some heavy elements' by next to nothing, and Bi's in Bi₂Se₃ by over half.", "We haven't compared a gradient at W with measurement, so the known error doesn't cover it.", "The remaining notes are on the crystal's structure and ground state.", "The gap of a halide in r²SCAN+rVV10 is typically 25 to 35% too narrow, by our tests."], "caution": "The crystal's structure or ground state is in some doubt; see the notes after the results.", "structure": {"cell": {"a": 8.429, "c": 3.901}, "sites": [["W", "2a", 0, 0, 0], ["O", "2a", 0, 0, 0.4438], ["Cl", "8c", 0.0705, 0.7396, 0.9256]], "relaxed_in": "r²SCAN+rVV10", "starting_structure": "a measured one from the Crystallography Open Database"}, "values": {"sites": {"W": {"Vzz_1e21_V_per_m2": -10.9, "asymmetry": 0.0}, "O": {"Vzz_1e21_V_per_m2": 0.17, "asymmetry": 0.0, "isotope": "17O", "quadrupole_coupling_size_MHz": 0.105, "highest_NQR_line_MHz": 0.032}, "Cl": {"Vzz_1e21_V_per_m2": 11.9, "asymmetry": 0.11, "Vzz_axis": "at right angles to c (towards a neighbouring W)", "isotope": "35Cl", "quadrupole_coupling_size_MHz": 23.5, "highest_NQR_line_MHz": 11.8}}}, "ground_state": {"method": "r²SCAN+rVV10", "program": "dft", "energy_above_hull_meV_per_atom": 0, "magnetic_order": "none"}, "notes_on_the_results": {"notes": ["Among the atoms of Cl, Vzz lies along 4 different directions.", "By Löwdin's projections, Cl's p orbital along the axis of Vzz holds 1.63 electrons, and the two across it 1.82 each on average. These counts move charge from anions to cations, so they compare only between sites with like neighbours, and to about 0.03 electron. In our tests an imbalance of under 0.2 electron followed the gradient poorly.", "The remaining notes are on the crystal's structure and ground state.", "Learned potentials relaxed some other structures of this formula and put them higher, and DFT didn't calculate them, so one may still be lower."]}, "run_times": {"this_property": ["r²SCAN+rVV10 single point with electric field gradients (6 atoms, 320 k-points): 16 s on 4 vCPUs (AMD EPYC).", "r²SCAN+rVV10 single point (6 atoms, 320 k-points): 17 s on 4 vCPUs (AMD EPYC).", "Together these used 2.2 vCPU-minutes."]}}